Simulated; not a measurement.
{"material": "amorphous Si₅₈B₃₃Zn₉ oxide", "family": "silicate glasses and oxynitrides", "design": {"base": "Si", "second": "Zn", "second_percent": 9, "third": "B", "third_percent": 33, "fourth": null, "fourth_percent": 0, "nitrogen": 0}, "nominal_atomic_percent": {"B": 12.02, "O": 63.57, "Si": 21.13, "Zn": 3.28}, "method": "One cell of this glass, which learned potentials quenched from the melt and DFT then relaxed. One cell's values scatter about the glass's. Springs kept the hot anions from pairing. So fast a quench leaves more disorder than a real glass has, and the composition may really crystallise or unmix. VASP then calculated the cells in r²SCAN+rVV10 at one k-point, without spin. A cell counts as relaxed if no force is over 0.15 eV/Å. A learned potential proposes how the ions follow a strain or a field, and directions in which it slides are pinned. That can leave one cell's modulus a fifth too high. The moduli are Voigt's averages, an upper bound. Neighbours are counted within 1.32 times the cation's usual distance to its three nearest anions, and their means are over the cations. The mean bond length averages each kind of bond's median. The formation energy is from the elements' crystals and molecules, whose runs had their own cutoff and k-meshes, with no correction. The electrons' responses are plain r²SCAN's. The spectrum is of independent electrons on a finer mesh, with the empty bands raised by HSE06's shift. Tauc's line is fitted where α is 30,000 to 200,000 per cm, and no gap is given where it ends well below the cells' lowest transitions. The index is at 633 nm, from ε∞ in a finite field, with that spectrum's dispersion.", "check_against_measurements": {"summary": "Against measurements on dense films and bulk glasses of oxides and oxynitrides, this method's mean error, and its root-mean-square error in a change, were: density 1% low and 5% (45 cases); Young's modulus 18% low and 21% (29 cases); index 1% high and 3% (34 cases); dielectric constant κ 3% low and 37% (76 cases); Tauc gap 13% low and 23% (31 cases, and 1 with no value). Over amorphous materials of all sorts, they were 1% high and 2% for 50 bond lengths, and 1% high and 13% for 53 coordination numbers. No formation energy or thermal conductivity was compared.", "properties": {"density": {"bar": "met", "least_change_taken_as_resolved": "12%"}, "Young's modulus": {"bar": "missed, with an error in a change of 21% (23% among films), against a bar of 11% and 64% for predicting no change", "least_change_taken_as_resolved": "26%"}, "refractive index": {"bar": "missed, with an error in a change of 4.1% among films, against a bar of 3.5% and 19% for predicting no change", "least_change_taken_as_resolved": "7%"}, "dielectric constant κ": {"bar": "missed, with an error in a change of 37% (45% among films), against a bar of 15% and 90% for predicting no change", "least_change_taken_as_resolved": "57%"}, "Tauc gap": {"bar": "missed, with an error in a change of 23%, against a bar of 9% and 39% for predicting no change", "least_change_taken_as_resolved": "26%"}, "mean bond length": {"bar": "missed, with an error in a change of 2.7% among films, against a bar of 2% and 22% for predicting no change", "least_change_taken_as_resolved": "4%"}, "mean coordination number": {"bar": "missed, with an error in a change of 13% (15% among films), against a bar of 10% and 69% for predicting no change", "least_change_taken_as_resolved": "17%"}}}, "atoms_in_the_cell": {"B": 12, "O": 63, "Si": 21, "Zn": 3}, "density_g_per_cm3": 2.39, "youngs_modulus_gpa": 61.821, "mean_coordination": 3.722, "mean_bond_length_angstrom": 1.594, "formation_energy_ev_per_atom": -2.752, "bulk_modulus_gpa": 41.268, "shear_modulus_gpa": 24.722, "failures": [], "structure_from_the_learned_potential": {"cubic_cell_side_angstrom": 11.021, "positions_angstrom": {"B": [[5.368, 4.079, 8.998], [6.585, 7.029, 3.14], [1.227, 2.102, 3.519], [5.111, 3.235, 4.539], [2.481, 1.183, 5.458], [7.575, 8.61, 1.419], [10.569, 0.78, 10.141], [10.462, 6.618, 5.992], [2.833, 4.016, 4.016], [4.979, 5.541, 0.995], [0.052, 5.46, 1.542], [4.991, 3.966, 6.784]], "O": [[0.806, 7.762, 9.511], [4.184, 2.896, 7.081], [10.587, 6.79, 7.363], [5.706, 8.21, 9.076], [0.266, 9.854, 6.791], [6.317, 3.192, 9.376], [9.704, 8.934, 8.683], [4.218, 9.352, 4.416], [7.685, 6.248, 3.417], [0.291, 9.753, 1.387], [4.421, 1.28, 0.139], [8.742, 4.03, 9.977], [10.33, 5.876, 2.639], [2.163, 10.941, 10.924], [10.5, 7.793, 5.215], [5.359, 6.639, 3.599], [2.502, 5.932, 10.039], [0.01, 1.93, 10.734], [10.81, 2.039, 4.104], [7.076, 1.681, 6.692], [6.603, 10.711, 8.468], [2.877, 7.585, 3.116], [2.367, 8.34, 0.396], [5.824, 4.505, 1.018], [8.703, 9.326, 1.713], [10.297, 5.403, 5.514], [10.295, 10.346, 4.426], [4.214, 10.253, 9.484], [3.045, 5.335, 4.259], [1.625, 9.25, 4.683], [6.13, 10.875, 5.142], [4.288, 4.125, 9.823], [6.744, 8.177, 2.419], [2.027, 1.143, 4.189], [4.828, 9.497, 6.987], [2.935, 1.393, 8.885], [2.153, 3.454, 0.031], [7.44, 2.194, 0.452], [9.666, 6.487, 9.807], [1.212, 1.95, 2.086], [5.385, 4.171, 5.504], [8.933, 10.932, 7.209], [3.596, 0.471, 5.831], [7.113, 6.121, 9.742], [10.995, 4.117, 1.219], [9.673, 10.995, 10.819], [0.734, 6.379, 0.851], [6.071, 2.314, 4.223], [5.17, 6.735, 0.307], [5.44, 4.749, 7.803], [8.326, 1.638, 9.01], [10.926, 0.381, 8.888], [2.091, 3.808, 8.411], [1.883, 1.966, 6.436], [7.259, 8.386, 0.117], [3.911, 3.157, 3.895], [8.421, 5.67, 0.97], [9.594, 0.668, 2.279], [2.694, 10.044, 2.35], [8.809, 3.877, 3.058], [3.823, 5.524, 1.782], [8.353, 1.169, 4.432], [1.56, 3.533, 3.869]], "Si": [[2.743, 2.473, 7.72], [3.818, 6.304, 3.199], [0.145, 9.256, 5.285], [8.744, 5.419, 2.538], [7.745, 2.764, 9.994], [2.836, 9.096, 3.642], [0.867, 2.815, 0.776], [3.483, 0.52, 10.147], [1.623, 7.095, 10.725], [6.903, 1.262, 5.133], [8.491, 5.572, 10.376], [4.677, 10.315, 5.606], [9.834, 10.377, 1.267], [10.229, 10.273, 7.934], [7.685, 0.709, 7.856], [6.262, 7.374, 10.326], [9.82, 0.758, 3.925], [10.42, 7.479, 8.785], [2.68, 4.359, 9.821], [1.885, 9.779, 0.983], [5.342, 9.68, 8.51]], "Zn": [[8.494, 2.443, 1.932], [10.574, 4.089, 4.282], [5.291, 2.79, 0.588]]}}, "structure_relaxed_by_dft": {"cubic_cell_side_angstrom": 11.015, "positions_angstrom": {"B": [[5.379, 4.092, 9.002], [6.572, 7.012, 3.137], [1.225, 2.094, 3.506], [5.099, 3.236, 4.518], [2.488, 1.18, 5.445], [7.576, 8.589, 1.411], [10.567, 0.79, 10.134], [10.479, 6.606, 6.003], [2.821, 4.014, 3.995], [4.95, 5.538, 0.991], [0.059, 5.479, 1.553], [5.0, 3.966, 6.777]], "O": [[0.792, 7.784, 9.536], [4.187, 2.899, 7.085], [10.612, 6.785, 7.378], [5.695, 8.198, 9.067], [0.279, 9.866, 6.784], [6.307, 3.189, 9.402], [9.696, 8.937, 8.669], [4.222, 9.343, 4.406], [7.661, 6.215, 3.417], [0.308, 9.736, 1.393], [4.419, 1.296, 0.125], [8.74, 4.019, 9.985], [10.315, 5.874, 2.651], [2.151, 10.949, 10.912], [10.528, 7.785, 5.229], [5.332, 6.633, 3.571], [2.477, 5.933, 10.04], [11.001, 1.954, 10.722], [10.803, 2.019, 4.1], [7.069, 1.687, 6.696], [6.591, 10.7, 8.456], [2.852, 7.589, 3.109], [2.394, 8.35, 0.393], [5.806, 4.509, 1.043], [8.717, 9.293, 1.692], [10.302, 5.392, 5.518], [10.277, 10.318, 4.422], [4.207, 10.248, 9.481], [3.021, 5.334, 4.244], [1.635, 9.276, 4.674], [6.138, 10.862, 5.151], [4.288, 4.166, 9.813], [6.754, 8.161, 2.421], [2.035, 1.141, 4.175], [4.811, 9.485, 6.982], [2.928, 1.392, 8.872], [2.164, 3.437, 0.018], [7.433, 2.192, 0.479], [9.644, 6.493, 9.807], [1.2, 1.945, 2.07], [5.364, 4.172, 5.489], [8.93, 10.935, 7.202], [3.61, 0.477, 5.818], [7.093, 6.093, 9.742], [11.008, 4.141, 1.204], [9.683, 10.986, 10.816], [0.731, 6.418, 0.878], [6.059, 2.305, 4.226], [5.141, 6.727, 0.292], [5.471, 4.738, 7.794], [8.309, 1.62, 9.028], [10.928, 0.389, 8.881], [2.091, 3.814, 8.397], [1.888, 1.963, 6.426], [7.254, 8.355, 0.111], [3.904, 3.161, 3.862], [8.413, 5.666, 0.975], [9.584, 0.645, 2.281], [2.714, 10.057, 2.34], [8.819, 3.856, 3.059], [3.782, 5.527, 1.763], [8.346, 1.166, 4.429], [1.547, 3.526, 3.853]], "Si": [[2.743, 2.475, 7.711], [3.79, 6.304, 3.184], [0.159, 9.253, 5.284], [8.733, 5.401, 2.543], [7.738, 2.754, 10.01], [2.838, 9.102, 3.63], [0.866, 2.824, 0.765], [3.477, 0.525, 10.136], [1.622, 7.109, 10.735], [6.9, 1.263, 5.135], [8.481, 5.564, 10.377], [4.68, 10.303, 5.6], [9.841, 10.352, 1.264], [10.23, 10.277, 7.924], [7.677, 0.708, 7.856], [6.247, 7.358, 10.315], [9.81, 0.74, 3.928], [10.412, 7.481, 8.79], [2.678, 4.364, 9.812], [1.898, 9.785, 0.98], [5.33, 9.668, 8.503]], "Zn": [[8.522, 2.406, 1.943], [10.568, 4.068, 4.296], [5.303, 2.79, 0.599]]}}, "run_times": ["melt and quench on the learned potential PET-MAD-S 1.6 (with VASP's single points, to correct its pressure), 6 runs (99 to 101 atoms): 3,593 to 8,481 s each on 4 vCPUs (AMD EPYC, Intel Xeon).", "r²SCAN+rVV10 relaxation in VASP, 6 runs (99 to 101 atoms): 670 to 1,212 s each on 16 vCPUs (AMD EPYC, Intel Xeon).", "r²SCAN response to a field in VASP, 4 runs (99 to 101 atoms): 991 to 2,190 s each on 16 vCPUs (AMD EPYC, Intel Xeon).", "r²SCAN+rVV10 force constants in VASP, 4 runs (99 to 101 atoms): 915 to 1,296 s each on 16 vCPUs (Intel Xeon).", "r²SCAN+rVV10 elastic constants in VASP, 5 runs (99 to 101 atoms): 2,158 to 2,965 s each on 16 vCPUs (AMD EPYC, Intel Xeon).", "HSE06 levels in VASP, 4 runs (99 to 101 atoms): 145 to 199 s each on 16 vCPUs (AMD EPYC, Intel Xeon).", "r²SCAN optical spectrum in VASP, 4 runs (99 to 101 atoms): 432 to 825 s each on 16 vCPUs (AMD EPYC, Intel Xeon).", "r²SCAN response to a field in VASP (again, by damped steps, as the Born charges had missed their sum rule), 3 runs (99 to 101 atoms): 1,603 to 3,248 s each on 16 vCPUs (AMD EPYC, Intel Xeon).", "r²SCAN+rVV10 elastic constants in VASP, with no result: 2,060 s on 16 vCPUs (Intel Xeon)."]}